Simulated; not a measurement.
{"formula": "K2ReH9", "space_group": "P-62m", "property": "a calculation that gave no result", "of": "relaxed structure and ground state", "method": {"name": "MS2", "program": "VASP 6.6.1", "in_general": "The crystal is relaxed with density functional theory in VASP, a plane-wave PAW code, using MS2, a meta-GGA functional, with spin. DFT starts from a learned potential's guess (PET-MAD or PET-OMat) where that lies near the starting structure, and from the starting structure too where the guess goes far. A few collinear magnetic orders are tried wherever a moment survives, and the relaxation keeps the starting symmetry unless such an order lowers it. All this is at 0 K, for perfectly ordered crystals, without zero-point energy, spin–orbit coupling, a Hubbard U or long-range dispersion forces. VASP gives the energies, forces and stresses, and our own optimiser moves the atoms and the cell, with the stress corrected for the finite cutoff. In our tests, runs on one structure settled in states up to 0.17 eV per atom apart, and volumes were up to 8% too small."}, "notes": ["Its times may leave out other runs that it had begun."], "structure": {"relaxed_in": null, "starting_structure": "a measured one from the Crystallography Open Database", "before_relaxation": {"space_group": "P-62m", "cell": {"a": 9.599, "c": 5.549}, "sites": [["K", "3f", 0.4124, 0, 0], ["K", "3g", 0.7373, 0, 0.5], ["Re", "1a", 0, 0, 0], ["Re", "2d", "1/3", "2/3", 0.5], ["H", "3f", 0.825, 0, 0], ["H", "6i", 0.1288, 0, 0.2077], ["H", "6k", 0.1442, 0.5127, 0.5], ["H", "12l", 0.2238, 0.6916, 0.2805]]}}, "notes_on_the_results": {"notes": ["The electrons did not reach self-consistency."]}, "run_times": {"this_calculation": ["The learned potential PET-MAD, first guess at the structure, which DFT may not use (36 atoms): 11 s on 4 vCPUs (AMD EPYC).", "VASP, MS2 single point, with its SCF unconverged, 2 runs (36 atoms, 16 k-points, spin-polarised, light settings): 79 to 80 min each on 4 vCPUs.", "VASP, check of an input that wasn't run, unfinished: 2 s on 4 vCPUs (Intel Xeon).", "Together these used 11 vCPU-hours."]}}